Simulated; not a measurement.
{"material": "Si₀.₉₀₆₂₅Ge₀.₀₉₃₇₅/Si₀.₁₂₅Ge₀.₈₇₅ on Si(110)", "family": "junctions of silicon, germanium and tin", "design": {"substrate": "Si", "face": "110", "first": "Si0.90625Ge0.09375", "second": "Si0.125Ge0.875"}, "junction": "Si₀.₉₀₆₂₅Ge₀.₀₉₃₇₅/Si₀.₁₂₅Ge₀.₈₇₅ on Si(110)", "substrate": "Si", "face": "110", "method": "VASP. Each layer is strained to the substrate's lattice and relaxed in r²SCAN+rVV10. Its band edges are HSE06's, plus the shift that spin–orbit coupling gives the valence edge in r²SCAN. A superlattice of the two, relaxed in r²SCAN, lines them up. An alloy's conduction edge is the centre of its lowest unfolded valley. Its valence edge comes from the centre of its cell's three top levels, split again by the standard three-band formula, with its parents' calculated splitting under this strain and the cell's own strength of spin–orbit coupling.", "check_against_measurements": {"summary": "Against 19 measured junctions on (001), the barrier for holes missed by 0.10 eV on average, which passed narrowly. Most were measured by only one laboratory each, 17 have pure silicon as one side, and only three differ in tin, by up to 10%. The four barriers for electrons all join silicon to alloys with at most 35% germanium, so those in germanium-rich or tin alloys are unchecked, as are junctions of germanium with its tin alloys, the (110) face and the gaps.", "properties": {"barrier for holes": {"bar": "met", "least_change_taken_as_resolved": "0.2 eV"}, "barrier for electrons": {"bar": "missed, with only four measured junctions against the six needed, though those were 0.05 eV off on average", "least_change_taken_as_resolved": "0.2 eV"}}}, "limits": "The atoms are at rest and the interfaces abrupt. Each layer is taken as coherent and uniform, whether or not it could be grown so. This method's gaps are mostly too small, by up to about 0.3 eV in cubic III–V compounds, 0.5 in cubic II–VI ones and 0.9 in ZnO, so it can close a narrow gap that is really open. Against the centre of the top levels in cells of 256 atoms, in r²SCAN without spin–orbit coupling, an alloy's valence edge was mostly within 0.04 eV, but up to 0.12 too low in alloys of very unlike anions, whose highest, partly localised level lay up to 0.18 above it. The small cell also mixes the valleys, so the conduction edge can lie 0.3 eV above the cell's lowest level, and is then uncertain by about 0.1.", "definition": "A barrier is the step in energy that a carrier meets in passing from the first layer into the second, as the mean of the superlattice's two interfaces. For electrons it is the second layer's conduction edge less the first's, and for holes the first layer's valence edge less the second's.", "barriers_eV": {"HSE06": {"electrons": 0.109, "holes": -0.793}, "HSE06 with spin–orbit coupling": {"electrons": 0.109, "holes": -0.82}}, "alignment_as_calculated": "of type II, with electrons in the first layer and holes in the second, whose edges lie 0.22 eV apart, though its smaller barrier is near enough to zero for the method's error to change the type", "first_layer": {"material": "Si0.90625Ge0.09375", "cell": "one special quasirandom structure of 32 atoms", "unstrained_a_by_Vegards_law_A": 5.452, "mean_strain_in_plane_percent": -0.37, "strain_along_growth_axis_percent": 0.14, "mean_tensile_stress_in_plane_GPa": -0.7, "mean_bond_lengths_A": {"Ge–Ge": 2.421, "Si–Ge": 2.382, "Si–Si": 2.35}, "band_gap_eV": {"HSE06": 1.06, "HSE06 with spin–orbit coupling": 1.039}, "HSE06_valleys_above_conduction_edge_eV": {"Δ": [0.03, 0.03, 0.0], "X": [0.12, 0.15, 0.09], "L": [1.05, 1.05, 1.0, 0.98], "Γ": [2.13]}, "splitting_of_top_two_valence_bands_from_its_parents_under_this_strain_eV": 0.027, "small_cells_own_highest_level_above_the_valence_edge_eV": -0.0, "structure_before_relaxing": {"cell_A": [[7.682, 0.0, 0.0], [0.0, 10.864, 0.0], [0.0, 0.0, 7.727]], "symbols": ["Si", "Si", "Si", "Si", "Si", "Si", "Si", "Si", "Si", "Si", "Si", "Si", "Si", "Si", "Ge", "Si", "Si", "Si", "Si", "Si", "Si", "Si", "Si", "Si", "Si", "Si", "Si", "Si", "Si", "Ge", "Si", "Ge"], "positions_A": [[0.0, 0.0, 0.966], [0.0, 1.358, 2.898], [1.92, 2.716, 2.898], [1.92, 4.074, 0.966], [0.0, 0.0, 4.83], [0.0, 1.358, 6.761], [1.92, 2.716, 6.761], [1.92, 4.074, 4.83], [0.0, 5.432, 0.966], [0.0, 6.79, 2.898], [1.92, 8.148, 2.898], [1.92, 9.506, 0.966], [0.0, 5.432, 4.83], [0.0, 6.79, 6.761], [1.92, 8.148, 6.761], [1.92, 9.506, 4.83], [3.841, 0.0, 0.966], [3.841, 1.358, 2.898], [5.762, 2.716, 2.898], [5.762, 4.074, 0.966], [3.841, 0.0, 4.83], [3.841, 1.358, 6.761], [5.762, 2.716, 6.761], [5.762, 4.074, 4.83], [3.841, 5.432, 0.966], [3.841, 6.79, 2.898], [5.762, 8.148, 2.898], [5.762, 9.506, 0.966], [3.841, 5.432, 4.83], [3.841, 6.79, 6.761], [5.762, 8.148, 6.761], [5.762, 9.506, 4.83]]}, "structure_after_relaxing": {"cell_A": [[7.682, 0.0, 0.0], [0.0, 10.864, 0.0], [0.0, 0.0, 7.721]], "symbols": ["Si", "Si", "Si", "Si", "Si", "Si", "Si", "Si", "Si", "Si", "Si", "Si", "Si", "Si", "Ge", "Si", "Si", "Si", "Si", "Si", "Si", "Si", "Si", "Si", "Si", "Si", "Si", "Si", "Si", "Ge", "Si", "Ge"], "positions_A": [[-0.002, 0.011, 0.972], [0.0, 1.366, 2.892], [1.917, 2.718, 2.892], [1.916, 4.067, 0.969], [0.02, 0.031, 4.818], [0.004, 1.361, 6.759], [1.921, 2.723, 6.759], [1.916, 4.068, 4.822], [-0.001, 5.425, 0.969], [0.003, 6.784, 2.892], [1.92, 8.15, 2.895], [1.918, 9.529, 0.993], [-0.004, 5.43, 4.821], [-0.02, 6.764, 6.76], [1.895, 8.173, 6.756], [1.917, 9.53, 4.797], [3.845, 0.005, 0.969], [3.841, 1.366, 2.892], [5.765, 2.713, 2.896], [5.765, 4.062, 0.972], [3.822, 0.026, 4.822], [3.837, 1.36, 6.759], [5.761, 2.717, 6.756], [5.765, 4.062, 4.819], [3.84, 5.404, 0.993], [3.838, 6.784, 2.892], [5.762, 8.129, 2.871], [5.766, 9.507, 0.97], [3.844, 5.41, 4.798], [3.863, 6.763, 6.759], [5.786, 8.149, 6.78], [5.765, 9.507, 4.821]]}}, "second_layer": {"material": "Si0.125Ge0.875", "cell": "one special quasirandom structure of 32 atoms", "unstrained_a_by_Vegards_law_A": 5.623, "mean_strain_in_plane_percent": -3.4, "strain_along_growth_axis_percent": 1.71, "mean_tensile_stress_in_plane_GPa": -6.6, "mean_bond_lengths_A": {"Ge–Ge": 2.404, "Si–Ge": 2.364, "Si–Si": 2.352}, "band_gap_eV": {"HSE06": 0.376, "HSE06 with spin–orbit coupling": 0.328}, "HSE06_valleys_above_conduction_edge_eV": {"X": [0.64, 0.62, 0.0], "Δ": [0.49, 0.49, 0.04], "L": [0.92, 0.9, 0.23, 0.24], "Γ": [1.04]}, "splitting_of_top_two_valence_bands_from_its_parents_under_this_strain_eV": 0.129, "small_cells_own_highest_level_above_the_valence_edge_eV": 0.005, "structure_before_relaxing": {"cell_A": [[7.682, 0.0, 0.0], [0.0, 10.864, 0.0], [0.0, 0.0, 8.119]], "symbols": ["Si", "Si", "Ge", "Ge", "Ge", "Ge", "Ge", "Si", "Ge", "Ge", "Ge", "Ge", "Ge", "Ge", "Ge", "Si", "Ge", "Ge", "Ge", "Ge", "Ge", "Ge", "Ge", "Ge", "Ge", "Ge", "Ge", "Ge", "Ge", "Ge", "Ge", "Ge"], "positions_A": [[0.0, 0.0, 1.015], [0.0, 1.358, 3.045], [1.92, 2.716, 3.045], [1.92, 4.074, 1.015], [0.0, 0.0, 5.074], [0.0, 1.358, 7.104], [1.92, 2.716, 7.104], [1.92, 4.074, 5.074], [0.0, 5.432, 1.015], [0.0, 6.79, 3.045], [1.92, 8.148, 3.045], [1.92, 9.506, 1.015], [0.0, 5.432, 5.074], [0.0, 6.79, 7.104], [1.92, 8.148, 7.104], [1.92, 9.506, 5.074], [3.841, 0.0, 1.015], [3.841, 1.358, 3.045], [5.762, 2.716, 3.045], [5.762, 4.074, 1.015], [3.841, 0.0, 5.074], [3.841, 1.358, 7.104], [5.762, 2.716, 7.104], [5.762, 4.074, 5.074], [3.841, 5.432, 1.015], [3.841, 6.79, 3.045], [5.762, 8.148, 3.045], [5.762, 9.506, 1.015], [3.841, 5.432, 5.074], [3.841, 6.79, 7.104], [5.762, 8.148, 7.104], [5.762, 9.506, 5.074]]}, "structure_after_relaxing": {"cell_A": [[7.682, 0.0, 0.0], [0.0, 10.864, 0.0], [0.0, 0.0, 8.088]], "symbols": ["Si", "Si", "Ge", "Ge", "Ge", "Ge", "Ge", "Si", "Ge", "Ge", "Ge", "Ge", "Ge", "Ge", "Ge", "Si", "Ge", "Ge", "Ge", "Ge", "Ge", "Ge", "Ge", "Ge", "Ge", "Ge", "Ge", "Ge", "Ge", "Ge", "Ge", "Ge"], "positions_A": [[0.008, 0.044, 1.038], [0.01, 1.32, 3.013], [1.891, 2.734, 3.058], [1.918, 4.043, 1.014], [0.024, 0.025, 5.026], [0.009, 1.311, 7.098], [1.913, 2.753, 7.051], [1.911, 4.046, 5.052], [0.007, 5.459, 1.011], [0.009, 6.769, 3.041], [1.918, 8.198, 3.06], [1.891, 9.507, 1.016], [0.023, 5.432, 5.055], [0.009, 6.768, 7.07], [1.912, 8.205, 7.052], [1.913, 9.497, 5.052], [3.834, 0.027, 1.011], [3.832, 1.337, 3.041], [5.792, 2.702, 3.03], [5.764, 4.051, 1.015], [3.817, -0.003, 5.055], [3.832, 1.337, 7.068], [5.768, 2.724, 7.079], [5.77, 4.036, 5.05], [3.834, 5.456, 1.013], [3.832, 6.772, 3.039], [5.764, 8.167, 3.032], [5.792, 9.516, 1.017], [3.817, 5.421, 5.053], [3.832, 6.777, 7.071], [5.77, 8.175, 7.08], [5.768, 9.488, 5.052]]}}, "superlattice_before_relaxing": {"cell_A": [[7.682, 0.0, 0.0], [0.0, 10.864, 0.0], [0.0, 0.0, 31.618]], "symbols": ["Si", "Si", "Si", "Si", "Si", "Si", "Si", "Si", "Si", "Si", "Si", "Si", "Si", "Si", "Ge", "Si", "Si", "Si", "Si", "Si", "Si", "Si", "Si", "Si", "Si", "Si", "Si", "Si", "Si", "Ge", "Si", "Ge", "Si", "Si", "Si", "Si", "Si", "Si", "Si", "Si", "Si", "Si", "Si", "Si", "Si", "Si", "Ge", "Si", "Si", "Si", "Si", "Si", "Si", "Si", "Si", "Si", "Si", "Si", "Si", "Si", "Si", "Ge", "Si", "Ge", "Si", "Si", "Ge", "Ge", "Ge", "Ge", "Ge", "Si", "Ge", "Ge", "Ge", "Ge", "Ge", "Ge", "Ge", "Si", "Ge", "Ge", "Ge", "Ge", "Ge", "Ge", "Ge", "Ge", "Ge", "Ge", "Ge", "Ge", "Ge", "Ge", "Ge", "Ge", "Si", "Si", "Ge", "Ge", "Ge", "Ge", "Ge", "Si", "Ge", "Ge", "Ge", "Ge", "Ge", "Ge", "Ge", "Si", "Ge", "Ge", "Ge", "Ge", "Ge", "Ge", "Ge", "Ge", "Ge", "Ge", "Ge", "Ge", "Ge", "Ge", "Ge", "Ge"], "positions_A": [[7.68, 0.011, 0.972], [0.0, 1.366, 2.892], [1.917, 2.718, 2.892], [1.916, 4.067, 0.969], [0.02, 0.031, 4.818], [0.004, 1.361, 6.759], [1.921, 2.723, 6.759], [1.916, 4.068, 4.822], [7.681, 5.425, 0.969], [0.003, 6.784, 2.892], [1.92, 8.15, 2.895], [1.918, 9.529, 0.993], [7.678, 5.43, 4.821], [7.662, 6.764, 6.76], [1.895, 8.173, 6.756], [1.917, 9.53, 4.797], [3.845, 0.005, 0.969], [3.841, 1.366, 2.892], [5.765, 2.713, 2.896], [5.765, 4.062, 0.972], [3.822, 0.026, 4.822], [3.837, 1.36, 6.759], [5.761, 2.717, 6.756], [5.765, 4.062, 4.819], [3.84, 5.404, 0.993], [3.838, 6.784, 2.892], [5.762, 8.129, 2.871], [5.766, 9.507, 0.97], [3.844, 5.41, 4.798], [3.863, 6.763, 6.759], [5.786, 8.149, 6.78], [5.765, 9.507, 4.821], [7.68, 0.011, 8.693], [0.0, 1.366, 10.613], [1.917, 2.718, 10.613], [1.916, 4.067, 8.69], [0.02, 0.031, 12.539], [0.004, 1.361, 14.48], [1.921, 2.723, 14.48], [1.916, 4.068, 12.543], [7.681, 5.425, 8.69], [0.003, 6.784, 10.612], [1.92, 8.15, 10.615], [1.918, 9.529, 8.714], [7.678, 5.43, 12.542], [7.662, 6.764, 14.48], [1.895, 8.173, 14.476], [1.917, 9.53, 12.518], [3.845, 0.005, 8.69], [3.841, 1.366, 10.613], [5.765, 2.713, 10.616], [5.765, 4.062, 8.693], [3.822, 0.026, 12.543], [3.837, 1.36, 14.48], [5.761, 2.717, 14.476], [5.765, 4.062, 12.539], [3.84, 5.404, 8.714], [3.838, 6.784, 10.612], [5.762, 8.129, 10.592], [5.766, 9.507, 8.69], [3.844, 5.41, 12.519], [3.863, 6.763, 14.48], [5.786, 8.149, 14.5], [5.765, 9.507, 12.542], [0.008, 0.044, 16.48], [0.01, 1.32, 18.455], [1.891, 2.734, 18.5], [1.918, 4.043, 16.455], [0.024, 0.025, 20.468], [0.009, 1.311, 22.54], [1.913, 2.753, 22.493], [1.911, 4.046, 20.493], [0.007, 5.459, 16.453], [0.009, 6.769, 18.482], [1.918, 8.198, 18.502], [1.891, 9.507, 16.458], [0.023, 5.432, 20.497], [0.009, 6.768, 22.511], [1.912, 8.205, 22.493], [1.913, 9.497, 20.493], [3.834, 0.027, 16.453], [3.832, 1.337, 18.483], [5.792, 2.702, 18.472], [5.764, 4.051, 16.456], [3.817, 10.861, 20.496], [3.832, 1.337, 22.51], [5.768, 2.724, 22.521], [5.77, 4.036, 20.492], [3.834, 5.456, 16.455], [3.832, 6.772, 18.481], [5.764, 8.167, 18.474], [5.792, 9.516, 16.458], [3.817, 5.421, 20.494], [3.832, 6.777, 22.513], [5.77, 8.175, 22.522], [5.768, 9.488, 20.493], [0.008, 0.044, 24.568], [0.01, 1.32, 26.543], [1.891, 2.734, 26.588], [1.918, 4.043, 24.544], [0.024, 0.025, 28.556], [0.009, 1.311, 30.628], [1.913, 2.753, 30.581], [1.911, 4.046, 28.582], [0.007, 5.459, 24.541], [0.009, 6.769, 26.571], [1.918, 8.198, 26.59], [1.891, 9.507, 24.546], [0.023, 5.432, 28.585], [0.009, 6.768, 30.599], [1.912, 8.205, 30.582], [1.913, 9.497, 28.582], [3.834, 0.027, 24.541], [3.832, 1.337, 26.571], [5.792, 2.702, 26.56], [5.764, 4.051, 24.544], [3.817, 10.861, 28.585], [3.832, 1.337, 30.598], [5.768, 2.724, 30.609], [5.77, 4.036, 28.58], [3.834, 5.456, 24.543], [3.832, 6.772, 26.569], [5.764, 8.167, 26.562], [5.792, 9.516, 24.547], [3.817, 5.421, 28.582], [3.832, 6.777, 30.601], [5.77, 8.175, 30.61], [5.768, 9.488, 28.582]]}, "superlattice_after_relaxing": {"cell_A": [[7.682, 0.0, 0.0], [0.0, 10.864, 0.0], [0.0, 0.0, 31.618]], "symbols": ["Si", "Si", "Si", "Si", "Si", "Si", "Si", "Si", "Si", "Si", "Si", "Si", "Si", "Si", "Ge", "Si", "Si", "Si", "Si", "Si", "Si", "Si", "Si", "Si", "Si", "Si", "Si", "Si", "Si", "Ge", "Si", "Ge", "Si", "Si", "Si", "Si", "Si", "Si", "Si", "Si", "Si", "Si", "Si", "Si", "Si", "Si", "Ge", "Si", "Si", "Si", "Si", "Si", "Si", "Si", "Si", "Si", "Si", "Si", "Si", "Si", "Si", "Ge", "Si", "Ge", "Si", "Si", "Ge", "Ge", "Ge", "Ge", "Ge", "Si", "Ge", "Ge", "Ge", "Ge", "Ge", "Ge", "Ge", "Si", "Ge", "Ge", "Ge", "Ge", "Ge", "Ge", "Ge", "Ge", "Ge", "Ge", "Ge", "Ge", "Ge", "Ge", "Ge", "Ge", "Si", "Si", "Ge", "Ge", "Ge", "Ge", "Ge", "Si", "Ge", "Ge", "Ge", "Ge", "Ge", "Ge", "Ge", "Si", "Ge", "Ge", "Ge", "Ge", "Ge", "Ge", "Ge", "Ge", "Ge", "Ge", "Ge", "Ge", "Ge", "Ge", "Ge", "Ge"], "positions_A": [[7.686, -0.018, 0.989], [0.001, 1.371, 2.884], [1.919, 2.718, 2.892], [1.922, 4.089, 0.989], [0.02, 0.039, 4.815], [0.004, 1.364, 6.76], [1.921, 2.724, 6.757], [1.916, 4.068, 4.821], [7.688, 5.421, 1.003], [0.002, 6.789, 2.907], [1.92, 8.145, 2.895], [1.922, 9.512, 0.989], [7.677, 5.427, 4.826], [7.661, 6.766, 6.757], [1.894, 8.176, 6.747], [1.917, 9.537, 4.789], [3.837, -0.013, 1.007], [3.84, 1.372, 2.901], [5.763, 2.715, 2.894], [5.76, 4.094, 0.995], [3.822, 0.03, 4.825], [3.836, 1.364, 6.759], [5.761, 2.717, 6.755], [5.765, 4.06, 4.819], [3.835, 5.426, 0.988], [3.838, 6.789, 2.895], [5.762, 8.128, 2.878], [5.76, 9.515, 0.989], [3.845, 5.405, 4.793], [3.863, 6.764, 6.752], [5.786, 8.152, 6.776], [5.766, 9.515, 4.821], [7.68, 0.014, 8.694], [0.0, 1.372, 10.615], [1.918, 2.722, 10.606], [1.916, 4.07, 8.684], [0.02, 0.029, 12.538], [0.004, 1.357, 14.481], [1.916, 2.706, 14.447], [1.915, 4.076, 12.533], [7.682, 5.426, 8.683], [0.003, 6.787, 10.6], [1.92, 8.15, 10.606], [1.918, 9.531, 8.707], [7.677, 5.428, 12.521], [7.66, 6.778, 14.437], [1.887, 8.169, 14.451], [1.917, 9.536, 12.504], [3.844, 0.007, 8.684], [3.841, 1.37, 10.601], [5.764, 2.715, 10.607], [5.765, 4.064, 8.686], [3.821, 0.024, 12.522], [3.838, 1.38, 14.433], [5.766, 2.702, 14.438], [5.766, 4.068, 12.524], [3.84, 5.405, 8.707], [3.838, 6.784, 10.606], [5.762, 8.129, 10.584], [5.765, 9.511, 8.686], [3.845, 5.411, 12.514], [3.864, 6.787, 14.46], [5.793, 8.152, 14.477], [5.765, 9.514, 12.528], [-0.0, 0.075, 16.462], [0.009, 1.315, 18.459], [1.887, 2.733, 18.496], [1.911, 4.02, 16.434], [0.025, 0.019, 20.469], [0.008, 1.308, 22.54], [1.913, 2.753, 22.494], [1.912, 4.043, 20.491], [0.0, 5.46, 16.416], [0.01, 6.763, 18.461], [1.917, 8.203, 18.497], [1.886, 9.529, 16.461], [0.026, 5.434, 20.488], [0.01, 6.765, 22.512], [1.913, 8.202, 22.5], [1.913, 9.489, 20.498], [3.843, 0.046, 16.411], [3.833, 1.331, 18.468], [5.795, 2.698, 18.471], [5.77, 4.015, 16.431], [3.815, 10.858, 20.489], [3.832, 1.334, 22.509], [5.768, 2.725, 22.52], [5.77, 4.039, 20.488], [3.84, 5.429, 16.462], [3.831, 6.768, 18.476], [5.765, 8.169, 18.463], [5.799, 9.509, 16.435], [3.815, 5.424, 20.496], [3.832, 6.774, 22.519], [5.77, 8.173, 22.523], [5.768, 9.482, 20.491], [0.008, 0.042, 24.568], [0.011, 1.314, 26.544], [1.889, 2.731, 26.598], [1.918, 4.039, 24.55], [0.025, 0.028, 28.559], [0.01, 1.318, 30.627], [1.92, 2.771, 30.618], [1.912, 4.037, 28.597], [0.007, 5.458, 24.549], [0.009, 6.765, 26.586], [1.918, 8.199, 26.602], [1.89, 9.505, 24.554], [0.025, 5.433, 28.61], [0.011, 6.754, 30.646], [1.919, 8.208, 30.609], [1.913, 9.492, 28.599], [3.835, 0.027, 24.547], [3.832, 1.334, 26.585], [5.794, 2.699, 26.572], [5.764, 4.046, 24.552], [3.816, 10.865, 28.609], [3.831, 1.32, 30.648], [5.762, 2.739, 30.649], [5.769, 4.03, 28.599], [3.835, 5.454, 24.551], [3.832, 6.771, 26.578], [5.765, 8.168, 26.573], [5.793, 9.513, 24.552], [3.816, 5.418, 28.591], [3.83, 6.752, 30.625], [5.763, 8.173, 30.636], [5.769, 9.484, 28.6]]}, "run_times": ["r²SCAN+rVV10 relaxation of a strained layer in VASP, 2 runs (32 atoms): 847 to 4,387 s each on 16 vCPUs (AMD EPYC).", "r²SCAN and HSE06 levels of a strained layer in VASP, 2 runs (32 atoms): 451 to 2,534 s each on 16 vCPUs (AMD EPYC, Intel Xeon).", "r²SCAN levels of a strained layer, without and with spin–orbit coupling, in VASP, 2 runs (32 atoms): 384 to 1,347 s each on 16 vCPUs (AMD EPYC, Intel Xeon).", "r²SCAN relaxation of the superlattice in VASP (128 atoms): 5,394 s on 60 vCPUs (AMD EPYC)."]}